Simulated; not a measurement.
{"formula": "Mg2InCr3S8", "space_group": "R-3m", "property": "dielectric response", "method": {"name": "r²SCAN finite displacements for the vibrations and the Born charges, by forces and Berry phases, and HSE06 perturbation theory for the electronic permittivity, at 0 K, in its magnetic order", "program": "dft", "known_error": "In our tests of this method on magnetic insulators in which HSE06 gave a value, most of them with a U, the electronic permittivity was typically 5% from the measured one (12 crystals, whose mean errors reached 10%), and the static one typically 7% (15, many measured at room temperature, whose mean errors reached 21%)."}, "notes": ["Perturbation theory here doesn't take r²SCAN with spin, so the electronic permittivity is HSE06's, on the same structure.", "The indices and the reflectance, at normal incidence, hold well below the gap and above the vibrations, and the polarisability is by Clausius and Mossotti's relation. A single permittivity is a mean over directions, and the single index and the reflectance follow from the mean electronic permittivity. The principal indices are listed lowest first, and the birefringence is their spread.", "Tensors have x along a and y in the plane of a and b, and a Born tensor is that of the atom at its site's listed position, with a row for each direction of the field. An element's sites are numbered in the structure's order.", "The listed frequencies are harmonic, at Γ and transverse, with each degenerate set given once. Stability away from Γ wasn't calculated.", "The remaining notes are on the crystal's structure and ground state.", "r²SCAN can choose the wrong magnetic order, or give one to a crystal that really has none."], "caution": "The crystal's structure or ground state is in some doubt; see the notes after the results.", "values": {"static_permittivity": 10.1, "electronic_permittivity": 6.29, "ionic_permittivity": 3.78, "refractive_index": 2.51, "principal_refractive_indices": [2.443, 2.541, 2.541], "birefringence": 0.097, "reflectance_below_the_gap": 0.185, "electronic_polarisability_Å3_per_formula_unit": 42.1, "static_permittivity_tensor": [[10.3, 0, 0], [0, 10.3, 0], [0, 0, 9.56]], "electronic_permittivity_tensor": [[6.45, 0, 0], [0, 6.45, 0], [0, 0, 5.97]], "born_charges_e": [{"site": "Mg", "mean": 2.3, "tensor": [[2.16, 0, 0], [0, 2.16, 0], [0, 0, 2.56]]}, {"site": "In", "mean": 3.28, "tensor": [[2.38, 0, 0], [0, 2.38, 0], [0, 0, 5.09]]}, {"site": "Cr", "mean": 2.23, "tensor": [[1.87, 0, 0], [0, 3.52, -0.56], [0, -0.45, 1.3]]}, {"site": "S1", "mean": -1.77, "tensor": [[-1.82, 0, 0], [0, -1.82, 0], [0, 0, -1.67]]}, {"site": "S2", "mean": -1.84, "tensor": [[-1.79, -0.12, 0.18], [-0.12, -1.93, -0.1], [0.26, -0.15, -1.8]]}], "infrared_active_frequencies_cm-1": [88, 112, 146, 179, 249, 266, 276, 286, 300, 304, 306, 339, 369, 375], "permittivity_that_each_adds": [0.41, 0.03, 0.2, 0.01, 0.64, 0.01, 0.25, 0.11, 0.36, 0.78, 0.09, 0.16, 0.56, 0.17], "other_optical_frequencies_cm-1": [128, 176, 187, 211, 227, 232, 284, 288, 291, 344, 370, 382], "highest_polar_longitudinal_frequency_cm-1": 407}, "structure": {"cell": {"a": 7.269, "c": 18.119}, "sites": [["Mg", "6c", 0, 0, 0.3748], ["In", "3a", 0, 0, 0], ["Cr", "9d", 0.5, 0, 0.5], ["S", "6c", 0, 0, 0.2376], ["S", "18h", 0.1556, 0.8444, 0.0933]], "relaxed_in": "r²SCAN", "starting_structure": "a calculated one from the Materials Project"}, "ground_state": {"method": "r²SCAN", "program": "dft", "energy_above_hull_meV_per_atom": 18, "magnetic_order": "antiferromagnetic"}, "notes_on_the_results": {"notes": ["Of the 3.78 that the ions add to the mean permittivity, 0.78 comes from the vibration at 304 cm⁻¹ (kinetic energy 59% Cr, 24% Mg and 16% S), 0.64 from that at 249 cm⁻¹ (47% S, 28% In, 14% Mg and 11% Cr) and 0.56 from that at 369 cm⁻¹ (63% S, 23% Mg and 13% Cr). The lowest vibration that adds 0.1 or more is at 88 cm⁻¹ (59% In, 22% S and 19% Cr), and adds 0.41. The polar vibrations' mean frequency, weighted by what each adds and taken over inverse squares, is 194 cm⁻¹.", "The lowest optical vibration's kinetic energy is 59% In, 22% S and 19% Cr, and the highest one's 87% S and 13% Mg.", "The structure's symmetry forbids piezoelectricity.", "For comparison, the crystal was relaxed again and calculated wholly in PBEsol, with a U of 2.8 eV on Cr. Its volume there is 1.1% smaller. Its gap on the k-mesh is then 1.51 eV. That gives a mean electronic permittivity of 7.66 and a static one of 11.1, with the lowest vibration at 81 cm⁻¹. That relaxation, and any run in PBEsol with phonons or Berry phases, count in this record's times, but not in its values.", "The remaining notes are on the crystal's structure and ground state.", "Without a U, the gap in r²SCAN of a compound with moments on an open d shell can be several times too narrow."]}, "run_times": {"this_property": ["r²SCAN finite-difference Γ-point phonons with their ground state (28 atoms, 32 k-points, spin-polarised): 5.0 min on 16 vCPUs (AMD EPYC).", "r²SCAN single point with Berry-phase polarisation, 12 runs (28 atoms, 4×4×4 k-mesh, spin-polarised): 17 to 50 s each on 16 vCPUs, summing to 7.2 min.", "HSE06 single point (28 atoms, 16 k-points, spin-polarised): 45 s on 16 vCPUs (AMD EPYC).", "HSE06 DFPT permittivity and Born charges with their ground state (28 atoms, 16 k-points, further k-points of its own for the field's response, spin-polarised): 18 min on 32 vCPUs (Intel Xeon).", "PBEsol+U single point, 2 runs (28 atoms, spin-polarised): 22 s (25 k-points) and 39 s (75 k-points) on 4 vCPUs (Intel Xeon Platinum 8488C).", "PBEsol+U relaxation (28 atoms, 25 k-points, spin-polarised, 5 steps): 34 s on 4 vCPUs (Intel Xeon 6975P-C).", "PBEsol+U single point with band energies, 2 runs (28 atoms, 75 k-points, spin-polarised): 36 s (bands at 24 k-points) and 72 s (bands at 27 k-points) on 4 vCPUs.", "PBEsol+U DFPT Γ-point phonons, permittivity and Born charges with their ground state (28 atoms, 32 k-points, further k-points of its own for the field's response, spin-polarised): 3.8 min on 16 vCPUs (AMD EPYC).", "Together these used 15 vCPU-hours."]}}